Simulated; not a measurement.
{"formula": "MgAl2O4", "space_group": "Fd-3m", "property": "the elastic constants, and the bulk, shear and Young's moduli", "method": {"name": "small strains, starting from the crystal as relaxed in revPBE+D3", "program": "our DFT code", "run_in": "revPBE+D3", "as_run": ["Our DFT code strained the relaxed crystal, in revPBE+D3."], "in_general": "The cell is strained slightly along each independent direction, its atoms are relaxed, and the elastic constants are read from the stresses, in the ground state's own method and magnetic order. The moduli are Hill's means for a dense polycrystal at 0 K. They say how a perfect crystal gives at first, and nothing of when it yields or breaks. Our DFT code, VASP or ABINIT gives the forces and stresses, and our own scripts fit the constants to them. Outside our DFT code they also relax the atoms, and they correct VASP's stress for its cutoff."}, "notes": ["Our DFT code strained the relaxed crystal, in revPBE+D3."], "structure": {"origin_choice": 2, "cell": {"a": 8.105}, "sites": [["Mg", "8a", 0.125, 0.125, 0.125], ["Al", "16d", 0.5, 0.5, 0.5], ["O", "32e", 0.2632, 0.2632, 0.2632]], "relaxed_in": "revPBE+D3", "starting_structure": "a measured one from the Crystallography Open Database"}, "values": {"bulk_modulus_in_GPa": 188, "shear_modulus_in_GPa": 97, "Young's_modulus_in_GPa": 249}, "notes_on_the_results": {"notes": ["Elastic constants in GPa (atoms relaxed under strains of about 1%): C₁₁ = 260, C₁₂ = 152, C₄₄ = 144.", "A polycrystal, by Hill's mean: bulk modulus 188 GPa, shear modulus 97.1 GPa, Young's modulus 249 GPa, Poisson's ratio 0.28."]}, "run_times": {"this_calculation": ["Our DFT code, revPBE+D3 relaxation in a fixed cell for the elastic constants, 3 runs (14 atoms, 5×5×5 k-mesh): from 1 s (1 step) to 15 s (5 steps) on 4 vCPUs (Intel Xeon), summing to 28 s."]}}